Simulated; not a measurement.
{"formula": "KNaMoS4", "space_group": "P2_1/m", "property": "spin–orbit splittings at the band edges", "method": {"name": "r²SCAN with spin–orbit coupling", "program": "dft", "known_error": "In our tests on 11 semiconductors with no atom heavier than tellurium, r²SCAN's split-off energies were typically 5% under the measured ones (in Carrier and Wei, arXiv:cond-mat/0403409), while its gaps are usually too narrow, and its spin splittings have had only one test against measurement (Sakano et al., arXiv:1205.3005)."}, "notes": ["The bands, and so the gap, were made self-consistent with spin–orbit coupling, with no atom moved.", "The crystal has an inversion, which with time reversal keeps every level twofold, so no band's spins are split.", "Coordinates of k are in the reciprocal axes of the conventional cell.", "The remaining notes are on the crystal's structure and ground state.", "The gap in r²SCAN+rVV10 is typically 20 to 30% too narrow, by our tests."], "values": {"r²SCAN_gap_without_the_coupling_eV": 1.54, "r²SCAN_gap_with_the_coupling_eV": 1.54, "valence_top_at": "near k = (0.33, 0, −0.25)", "conduction_bottom_at": "Γ", "valence_spin_splitting_meV": 0, "valence_spin_splitting_coefficient_α_eV_Å": 0, "conduction_spin_splitting_meV": 0, "conduction_spin_splitting_coefficient_α_eV_Å": 0}, "structure": {"cell": {"a": 6.575, "b": 6.805, "c": 8.565, "beta": 108}, "sites": [["K", "2e", 0.2241, 0.25, 0.4297], ["Na", "2e", 0.2705, 0.25, 0.9516], ["Mo", "2e", 0.7088, 0.25, 0.8115], ["S", "2e", 0.8992, 0.25, 0.069], ["S", "2e", 0.9091, 0.25, 0.6481], ["S", "4f", 0.5044, 0.0054, 0.2383]], "relaxed_in": "r²SCAN+rVV10", "starting_structure": "a calculated one from the Alexandria database"}, "ground_state": {"method": "r²SCAN+rVV10", "program": "dft", "energy_above_hull_meV_per_atom": 30, "magnetic_order": "none"}, "notes_on_the_results": {"notes": ["Without the coupling, neither edge is a threefold level that lies clear of the other bands, so no split-off energy is given."]}, "run_times": {"this_property": ["r²SCAN single point (14 atoms, 24 k-points): 11 s on 4 vCPUs (Intel Xeon).", "r²SCAN single point (14 atoms, 120 k-points): 10 s on 16 vCPUs (Intel Xeon).", "r²SCAN single point with band energies (14 atoms, 24 k-points, bands at 85 k-points): 12 s on 16 vCPUs (AMD EPYC).", "r²SCAN single point with band energies, 2 runs (14 atoms, 24 k-points): 13 s (bands at 10 k-points) and 18 s (bands at 35 k-points) on 4 vCPUs (Intel Xeon).", "r²SCAN+SOC single point with band energies (14 atoms, 24 k-points, with a search for the band edges over many further k-points): 9 s on 16 vCPUs (AMD EPYC).", "Together these used 11 vCPU-minutes."]}}